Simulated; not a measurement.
{"formula": "Sc2Zn3Ga2", "space_group": "C2/m", "property": "electric field gradients and quadrupole couplings", "method": {"name": "r²SCAN", "program": "dft", "known_error": "In our tests on 74 crystals, 83 quadrupole couplings of various elements lay typically 10% from the measured ones, and within 25% four times in five, though small ones can be far off."}, "notes": ["The gradients are for atoms at rest. Vzz is the tensor's principal value of largest size. A coupling is the size of eQVzz/h, for the isotope's tabulated quadrupole moment Q (Stone, IAEA, INDC(NDS)-0833, 2021). A site's number counts its element's sites in the structure's order."], "caution": "Some of these results are doubtful; see the notes after them.", "structure": {"cell": {"a": 9.944, "b": 4.09, "c": 6.377, "beta": 113.63}, "sites": [["Sc", "4i", 0.3486, 0, 0.2329], ["Zn", "2a", 0, 0, 0], ["Zn", "4i", 0.0937, 0, 0.4238], ["Ga", "4i", 0.3516, 0, 0.7665]], "relaxed_in": "r²SCAN", "starting_structure": "a calculated one from the Alexandria database"}, "values": {"sites": {"Sc": {"Vzz_1e21_V_per_m2": 1.26, "asymmetry": 0.79, "isotope": "45Sc", "quadrupole_coupling_size_MHz": 6.68, "highest_NQR_line_MHz": 1.34}, "Zn1": {"Vzz_1e21_V_per_m2": -1.35, "asymmetry": 0.96, "isotope": "67Zn", "quadrupole_coupling_size_MHz": 3.97, "highest_NQR_line_MHz": 1.06}, "Zn2": {"Vzz_1e21_V_per_m2": 2.0, "asymmetry": 0.41, "isotope": "67Zn", "quadrupole_coupling_size_MHz": 5.9, "highest_NQR_line_MHz": 1.72}, "Ga": {"Vzz_1e21_V_per_m2": 5.69, "asymmetry": 0.77, "Vzz_axis": "at 75° to its shortest bond (to Zn)", "isotope": "69Ga", "quadrupole_coupling_size_MHz": 23.5, "highest_NQR_line_MHz": 12.9}}}, "ground_state": {"method": "r²SCAN", "program": "dft", "energy_above_hull_meV_per_atom": 78, "magnetic_order": "none"}, "notes_on_the_results": {"notes": ["By Löwdin's projections, Ga's p orbital along the axis of Vzz holds 0.95 electrons, and the two across it 1.13 each on average. These counts move charge from anions to cations, so they compare only between sites with like neighbours, and to about 0.03 electron. In our tests an imbalance of under 0.2 electron followed the gradient poorly.", "At Sc, Zn1 and Zn2, a coarser mesh of k-points may change the gradient by up to a quarter, or by 0.04 × 10²¹ V/m² where it is small.", "Where the asymmetry is near 1, Vzz's sign and axis say little."]}, "run_times": {"this_property": ["r²SCAN single point with electric field gradients, 2 runs (7 atoms): 21 s (1,728 k-points) and 30 s (3,600 k-points) on 16 vCPUs (AMD EPYC).", "r²SCAN single point (7 atoms, 800 k-points): 16 s on 16 vCPUs (AMD EPYC).", "Together these used 18 vCPU-minutes."]}}